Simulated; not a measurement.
{"formula": "Mg3Au4Al2", "space_group": "C2/m", "property": "plasma frequency and Fermi velocity", "method": {"name": "r²SCAN", "program": "The DFT code and BoltzTraP2 26.3.1", "known_error": "In our tests on 28 metals, its plasma frequencies missed the measured ones by 13% in the median and were mostly too high, most of all in the magnets Fe and FeSn, at 1.7 and 2.6 times the measured."}, "notes": ["BoltzTraP2 interpolated the bands from 2783 irreducible k-points. The sums over the Fermi surface are at 300 K, without spin–orbit coupling. The plasma frequency is Drude's, unscreened. All electrons are taken to have one mean free path λ, which isn't calculated. Correlations that make electrons heavier are left out."], "structure": {"cell": {"a": 10.406, "b": 4.38, "c": 8.394, "beta": 123.01}, "sites": [["Mg", "2a", 0, 0, 0], ["Mg", "4i", 0.3506, 0, 0.3118], ["Au", "4i", 0.0647, 0, 0.3882], ["Au", "4i", 0.2902, 0, 0.9297], ["Al", "4i", 0.3538, 0, 0.6818]], "relaxed_in": "r²SCAN", "starting_structure": "a calculated one from the Alexandria database"}, "values": {"plasma_frequency_eV": 6.69, "rms_fermi_velocity_1e5_m_per_s": 10.7, "resistivity_times_mean_free_path_1e-16_ohm_m2": 12.2, "lowest_plasma_frequency_eV": 6.15, "highest_plasma_frequency_eV": 7.05, "resistivity_times_mean_free_path_along_best_axis_1e-16_ohm_m2": 10.8, "resistivity_times_mean_free_path_along_worst_axis_1e-16_ohm_m2": 14.6}, "ground_state": {"method": "r²SCAN", "program": "dft", "energy_above_hull_meV_per_atom": 70, "magnetic_order": "none"}, "notes_on_the_results": {"notes": ["The plasma frequency is 7.05 eV along b, 6.84 at 3° from [101] and 6.15 at 12° from [10−1], with a root mean square of 6.69. On their own k-mesh, these sums have 0.26 states per eV and atom at the Fermi level.", "The resistivity times λ is 10.8 × 10⁻¹⁶ Ω m² along b, 11.9 at 7° from the normal to the bc plane and 14.6 at 7° from c, with a harmonic mean of 12.2."]}, "run_times": {"this_property": ["r²SCAN single point with band energies, 9 runs (9 atoms, 300 k-points): from 6 s (bands at 134 k-points) to 17 s (bands at 927 k-points) on 16 vCPUs, summing to 1.9 min.", "BoltzTraP2, band interpolation and Boltzmann transport, 4 runs (9 atoms): from 12 s (5 bands, 134 irreducible k-points) to 54 s (6 bands, 2,783 irreducible k-points) on 4 vCPUs (AMD EPYC), summing to 95 s.", "Together these used 36 vCPU-minutes."]}}